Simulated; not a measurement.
{"formula": "Ag2HgSnSe4", "space_group": "Pmn2_1", "property": "dilute substitutional solute", "of": {"solute": "Cr"}, "method": {"name": "r²SCAN+rVV10 supercell, relaxed in a fixed cell and corrected for its strain", "program": "dft", "known_error": "In pure non-magnetic metals, plain r²SCAN missed 22 measured heats of solution by 0.13 eV on average and up to 0.5, 32 changes of volume by 0.6 Å³ and up to 3.8, with transition metals' the worst, and 18 bindings with a vacancy by 0.07 eV and up to 0.2, and all three heats at saturation were 0.3 to 0.7 eV too high; no compound was checked."}, "notes": ["An element's sites are numbered in the order in which the structure lists them.", "The values leave out spin–orbit coupling.", "The remaining notes are on the crystal's structure and ground state.", "r²SCAN+rVV10 puts Cu's and Ag's filled d levels too high, so such a compound's gap is typically 0.6 to 1.1 eV too narrow, and can close."], "caution": "Some of these results are doubtful; see the notes after them.", "structure": {"cell": {"a": 8.386, "b": 7.45, "c": 7.073}, "sites": [["Ag", "4b", 0.2438, 0.1794, 0], ["Hg", "2a", 0, 0.3518, 0.4695], ["Sn", "2a", 0, 0.6678, 0.9791], ["Se", "2a", 0, 0.3489, 0.8529], ["Se", "2a", 0, 0.6828, 0.3408], ["Se", "4b", 0.2554, 0.1562, 0.3665]], "relaxed_in": "r²SCAN+rVV10", "starting_structure": "a measured one from the Crystallography Open Database"}, "values": {"heat_of_solution_from_its_element_eV": null, "heat_of_solution_at_saturation_eV": null, "change_of_volume_Å3_per_solute_atom": null}, "ground_state": {"method": "r²SCAN+rVV10", "program": "dft", "energy_above_hull_meV_per_atom": 14, "magnetic_order": "none"}, "notes_on_the_results": {"notes": ["One atom of Cr took the place of one of Sn or Hg or Ag or Se in a supercell of 48 atoms that repeats every 10.3 Å, and the atoms were relaxed in the fixed cell. Each of six unlike sites was calculated.", "With the Cr on Ag, a check fails. It seems to shift the Fermi level of so small a supercell, which can make its energy far too high. So the numbers below are only as calculated, and none counts as a value.", "Its heat of solution on Sn is −0.93 eV, counted from antiferromagnetic bcc Cr (space group Im-3m), so dissolving it gives off heat. That is for the growth of the host that favours the solute most, with a chemical potential, counted from the element at 0 K, of −1.24 eV for Sn, in equilibrium with solid SnSe₂ from the Materials Project, solid Ag₈SnSe₆ from the Materials Project and solid AgSe₂ (structure by analogy). The heat would be −0.63 eV on Hg, −0.20 eV on Ag, 1.10 eV on Se1, 1.25 eV on Se2 and 1.65 eV on Se3, in the growth that favours each. So those differences needn't be site preferences. The Cr prefers the site of Sn to that of Hg by 0.30 eV where the host is grown poorest in Sn or Hg or Ag, and the site of Sn to that of Hg by 0.16 eV where it is poorest in Se. At saturation the heat on Sn is 1.30 eV, with chemical potentials, counted from the elements at 0 K, of −2.24 eV for Cr and −1.24 eV for Sn, in equilibrium with solid SnSe₂ from the Materials Project, solid Ag₈SnSe₆ from the Materials Project, solid AgCrSnSe₄ from the Materials Project and solid AgSe₂ (structure by analogy). That heat depends on how stable solid AgSe₂ really is, for which only a predicted structure was used. The higher the heat at saturation, the less dissolves. r²SCAN puts the magnetic metal Cr too low in energy beside many of its compounds, so a heat that is counted from it may be some tenths of an eV too high, above all where the solute loses its moment.", "With the Cr on Sn, relaxing moves the nearest atoms: 4 Se by 0.20 Å inwards on average. The Cr ends 0.07 Å off the site, and as nearest neighbours has 4 Se at 2.35 Å. By the cell's stress and the host's bulk modulus, each atom of Cr would shrink the crystal by 16.5 Å³, or 60% of a mean atom's volume. For the fixed cell's strain, 0.02 eV has been taken off its energy there. The Cr has a moment of 2.31 μB. A real solute's may fluctuate or be screened, which this calculation can't show, and its size and heat depend on it. The cell has a net moment of 1.99 μB, along the solute's.", "On Hg the Cr would change the volume by −8.7 Å³, has a moment of 3.38 μB, and has 4 Se at 2.47 to 2.57 Å. On Se1 it would change the volume by −28.9 Å³, ends 1.87 Å off the site, has a moment of 3.63 μB, and has 3 Se at 2.60 to 2.74 Å, 1 Hg at 2.74 Å, 1 Ag at 2.98 Å and 1 Sn at 3.00 Å.", "With the Cr on Se2, a check fails. Of the 24 atoms over 5.0 Å away, it moves 2 by more than the 0.5 Å that is allowed. The largest such move is Hg's 0.78 Å, so the supercell may be too small for it, or the crystal unstable. With the Cr on Se3, a check fails. Of the 27 atoms over 5.0 Å away, it moves 2 by more than the 0.5 Å that is allowed. The largest such move is Hg's 0.99 Å, so the supercell may be too small for it, or the crystal unstable. That bears only on a much dearer site's figure.", "No site between the atoms was calculated. Each cell was relaxed again after the Cr had been pushed 0.3 Å off its place, so that no symmetry could hold it. That gained no more than 0.02 eV. A lower form may still have been missed. Zero-point motion and the entropy of vibrations are left out.", "Only the neutral solute was calculated. The host's bands only touch or overlap slightly, so the real crystal may have a gap, and a charged solute may then cost less."]}, "run_times": {"this_property": ["Choice of a supercell: 2 s on 16 vCPUs (Intel Xeon).", "r²SCAN+rVV10 single point (16 atoms, 360 k-points): 2.1 min on 16 vCPUs (AMD EPYC).", "r²SCAN+rVV10 single point, 16 runs: from 1.7 min (16 atoms, 360 k-points) to 11 min (48 atoms, 120 k-points, spin-polarised) on 16 vCPUs (AMD EPYC), summing to 78 min.", "r²SCAN+rVV10 relaxation in a fixed cell, 24 runs (48 atoms, 18 k-points): from 90 s (5 steps) to 9.2 min (spin-polarised, 18 steps) on 16 vCPUs (AMD EPYC), summing to 1.7 h.", "Together these used 49 vCPU-hours.", "Its runs, timed or not, include those on the perfect crystal, but not any shared ones behind its elements' energies and its competing phases."]}}